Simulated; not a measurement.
{"material": "amorphous SiO₂/largely crystalline HfO₂ with an oxide layer of 50% La and 50% Mg", "family": "dipole layers between amorphous silica and largely crystalline hafnia", "design": {"dopant": "La", "codopant": "Mg", "share": 50}, "added_cations_1e14_per_cm2": {"La": 3.63, "Mg": 3.63}, "method": "Learned potentials made this structure. NEP89 quenched the two films, and PET-MAD relaxed them, and then, with every mass set to 25 u, melted the middle of the stack at 5000 K, held it at 3200 K for 4.5 ps, cooled it to 1400 K in 9 ps and then to 100 K, and relaxed it. r²SCAN at 500 eV (PAW, Γ point, dipole correction) then relaxed it for up to 12 steps, towards 0.12 eV/Å. Atoms tagged 0 stayed where the potentials put them, and those tagged 2 moved as one body. The undoped stacks' and crystalline oxides' values were calculated beforehand in the DFT code, with the same PAW files. A threshold shift is the vacuum step of a blank, which is the same stack with a layer of HfO₂, less this stack's.", "check_against_measurements": "This method missed its check: for six elements, differences between mean shifts were 0.32 V off, where 0.25 was allowed and predicting no change gives 0.44. That supports a large change's direction, and not its size. The other quantities are unchecked.", "limits": "There is no silicon channel, gate metal or fixed charge, and the layer was put at the interface by hand. The potentials have no explicit long-range electrostatics. PET-MAD's energies favour large dipoles more than r²SCAN's do, so it probably exaggerates differences between layers. The slab's free faces can set its gap. The melt's height is fixed by an assumed volume for each oxide, which the added thickness mostly repeats.", "note": "This is one small glass. Its step scatters from glass to glass by 0.6 to 1.2 V, depending on the layer, so only the mean of many is a prediction. A state's shares are as the DFT code divides it among the atoms, and another division would give other shares.", "zero_of_the_shifts": "The blank only adds HfO₂ to HfO₂, which should shift nothing, yet its vacuum step lies 0.26 ± 0.05 V from that of the stack with no layer, for an unknown cause. So the zero of these shifts is unsure by about that much, and those from the blank were mostly more negative than the measured ones.", "threshold_shift_of_all_cells_V": {"mean": -0.512, "standard_error": 0.077, "cells": 128, "mean_from_the_stack_with_no_layer": -0.247}, "r2SCAN": {"vacuum_step_hafnia_less_silica_eV": -0.323, "slab_gap_eV": 3.734, "highest_filled_state_shares": {"O": 0.94, "Si": 0.0, "Hf": 0.02, "Mg": 0.01, "La": 0.03}, "lowest_empty_state_shares": {"O": 0.45, "Si": 0.0, "Hf": 0.54, "Mg": 0.0, "La": 0.01}, "threshold_shift_V": -0.474, "largest_force_left_eV_per_angstrom": 1.162, "dopants": {"La": {"effective_coordination_number": 4.59, "oxygen_bond_angstrom": 2.363, "share_of_its_oxygens_on_Si": 0.18, "share_of_its_oxygens_on_Hf": 0.82}, "Mg": {"effective_coordination_number": 4.16, "oxygen_bond_angstrom": 2.019, "share_of_its_oxygens_on_Si": 0.4, "share_of_its_oxygens_on_Hf": 0.6}}, "Si_O_Si_bridges": 44, "oxygens_on_one_Si": 8, "O_O_bonds": 0}, "structure_from_the_learned_potentials": {"cell_angstrom": [10.5, 10.5, 29.0], "elements": "O Si O O Si O O O Si O O O Si Si O O Si O O Si Si Si O O O O O O O Si Si O O Si O Si Si O Si O O O O O O O Si O O Si O Si O Si O Si O O O Si O O O Si O O Si Si O O O O O O Hf O O Hf O Hf O Hf O O Hf O O O O O O Hf O O Hf Hf O O Hf O Hf O O O O O O Hf Hf Hf O Hf O Hf Hf O Hf O O O O Hf O O O Hf Hf O O Hf O O O Hf O O Hf O O O Hf O O O Mg O Mg Mg O O Mg O La La O La O O O O O La", "tags": "111010011110011110000000011011011100110100001000111110100110100100001011222122221211212122112121111122112111112221121122112212211222121112221221111111111111111111", "positions_angstrom": [[9.054, 9.139, 18.556], [9.993, 1.363, 14.644], [5.902, 6.074, 9.319], [5.727, 4.44, 7.501], [6.77, 6.175, 13.691], [9.86, 3.636, 6.101], [4.069, 10.345, 7.84], [7.46, 7.714, 10.414], [0.78, 0.641, 11.985], [6.879, 3.852, 9.874], [1.808, 6.071, 18.009], [3.89, 1.062, 5.498], [5.192, 7.603, 6.286], [6.122, 0.892, 11.089], [0.771, 5.235, 10.433], [3.138, 5.974, 9.508], [1.54, 6.324, 9.515], [2.062, 2.992, 5.85], [9.553, 6.292, 6.259], [6.739, 4.906, 8.659], [4.602, 10.347, 6.295], [10.162, 10.208, 6.727], [0.714, 2.523, 8.038], [4.682, 3.587, 5.413], [3.867, 2.398, 7.756], [2.286, 8.799, 15.689], [3.359, 3.46, 12.193], [0.279, 1.008, 5.93], [8.973, 2.368, 9.368], [8.454, 8.598, 9.52], [3.622, 2.554, 6.136], [1.31, 7.82, 10.133], [4.876, 1.317, 12.055], [6.146, 8.178, 11.204], [6.201, 0.14, 6.462], [4.479, 6.776, 9.129], [0.209, 8.338, 11.214], [0.519, 1.223, 10.491], [4.22, 1.172, 8.782], [3.237, 1.528, 10.043], [7.399, 4.626, 5.525], [4.439, 8.884, 5.588], [8.222, 4.952, 7.972], [5.248, 6.187, 5.491], [5.677, 1.071, 9.524], [1.017, 6.368, 7.967], [5.783, 4.693, 5.909], [9.318, 7.638, 8.595], [3.013, 7.159, 13.101], [10.252, 5.291, 11.74], [2.296, 1.107, 12.449], [3.434, 1.988, 11.61], [10.201, 1.267, 13.001], [8.778, 4.847, 6.426], [6.286, 9.798, 11.488], [7.301, 9.563, 6.965], [8.658, 9.953, 6.186], [9.051, 4.201, 11.318], [6.19, 7.431, 12.665], [10.303, 7.266, 7.351], [7.421, 1.84, 11.383], [10.142, 0.188, 8.281], [4.367, 7.405, 7.656], [8.13, 3.087, 10.551], [7.586, 9.566, 8.568], [0.325, 8.695, 6.697], [10.347, 1.604, 9.049], [0.586, 2.57, 6.422], [10.113, 6.982, 11.914], [6.732, 8.081, 6.562], [9.499, 9.231, 10.572], [4.764, 7.914, 10.353], [8.716, 9.434, 21.572], [5.217, 6.711, 21.772], [1.718, 8.186, 23.157], [3.757, 8.33, 18.696], [3.459, 1.79, 23.581], [10.464, 0.349, 22.051], [5.21, 4.182, 21.575], [10.464, 5.598, 22.058], [10.368, 0.643, 20.024], [5.219, 8.185, 23.162], [4.921, 3.482, 19.13], [8.255, 5.657, 13.559], [6.965, 0.347, 22.058], [2.227, 0.526, 17.156], [6.963, 1.787, 23.586], [9.291, 4.197, 18.132], [10.467, 9.481, 23.524], [1.715, 6.711, 21.769], [5.197, 5.913, 17.767], [10.238, 5.974, 17.592], [1.714, 1.462, 21.765], [1.274, 9.186, 18.639], [8.711, 2.934, 23.162], [1.912, 7.516, 19.466], [3.47, 0.789, 19.861], [3.294, 5.123, 14.804], [8.448, 7.654, 19.696], [7.359, 2.45, 18.507], [1.711, 2.933, 23.158], [6.97, 9.481, 23.534], [3.444, 5.955, 19.956], [0.086, 4.85, 15.964], [3.466, 7.041, 23.581], [6.966, 5.847, 19.943], [5.605, 5.027, 13.641], [7.309, 4.457, 18.335], [8.649, 0.629, 18.76], [3.922, 9.885, 16.983], [10.463, 1.786, 23.582], [3.465, 5.598, 22.056], [8.716, 6.712, 21.77], [5.37, 1.563, 19.392], [3.243, 4.34, 18.487], [8.714, 1.464, 21.769], [0.67, 9.577, 16.672], [8.294, 6.557, 17.907], [3.469, 9.484, 23.533], [10.468, 7.039, 23.586], [1.733, 3.014, 18.515], [1.565, 1.018, 19.038], [5.222, 9.432, 21.576], [5.215, 1.46, 21.772], [6.633, 8.324, 18.995], [8.718, 8.185, 23.159], [6.964, 5.597, 22.06], [7.769, 0.272, 16.963], [3.915, 0.486, 15.079], [3.464, 0.348, 22.055], [6.954, 4.23, 23.536], [1.721, 9.432, 21.572], [10.337, 1.125, 17.635], [5.211, 2.935, 23.161], [6.962, 0.447, 19.991], [10.016, 10.335, 15.175], [5.184, 7.072, 19.406], [8.705, 4.184, 21.578], [6.969, 7.037, 23.587], [1.711, 4.182, 21.575], [5.114, 5.191, 15.814], [10.457, 4.229, 23.532], [3.46, 4.232, 23.533], [6.67, 4.008, 16.419], [3.779, 5.28, 12.877], [0.755, 2.227, 15.234], [0.122, 3.009, 17.057], [7.254, 2.063, 16.416], [6.5, 6.696, 15.225], [3.851, 3.755, 16.723], [9.372, 4.284, 14.421], [0.358, 4.814, 13.141], [7.428, 8.554, 16.619], [4.014, 9.08, 13.83], [10.397, 6.772, 19.682], [1.422, 6.561, 14.665], [5.163, 8.809, 15.88], [5.137, 0.79, 17.621], [0.892, 9.494, 12.145], [8.741, 2.365, 15.008], [10.374, 7.677, 16.418], [2.96, 2.482, 14.931]]}, "structure_after_r2SCAN": {"cell_angstrom": [10.5, 10.5, 29.0], "elements": "O Si O O Si O O O Si O O O Si Si O O Si O O Si Si Si O O O O O O O Si Si O O Si O Si Si O Si O O O O O O O Si O O Si O Si O Si O Si O O O Si O O O Si O O Si Si O O O O O O Hf O O Hf O Hf O Hf O O Hf O O O O O O Hf O O Hf Hf O O Hf O Hf O O O O O O Hf Hf Hf O Hf O Hf Hf O Hf O O O O Hf O O O Hf Hf O O Hf O O O Hf O O Hf O O O Hf O O O Mg O Mg Mg O O Mg O La La O La O O O O O La", "tags": "111010011110011110000000011011011100110100001000111110100110100100001011222122221211212122112121111122112111112221121122112212211222121112221221111111111111111111", "positions_angstrom": [[8.227, 9.024, 18.297], [9.537, 1.305, 14.327], [5.929, 6.112, 9.291], [5.727, 4.44, 7.501], [6.354, 6.228, 13.582], [9.86, 3.636, 6.101], [4.069, 10.345, 7.84], [7.41, 7.785, 10.437], [0.719, 0.62, 11.911], [6.8, 3.798, 9.81], [1.008, 5.996, 17.635], [3.89, 1.062, 5.498], [5.192, 7.603, 6.286], [6.046, 0.985, 11.082], [0.767, 5.221, 10.384], [3.143, 5.965, 9.491], [1.552, 6.322, 9.506], [2.062, 2.992, 5.85], [9.553, 6.292, 6.259], [6.739, 4.906, 8.659], [4.602, 10.347, 6.295], [10.162, 10.208, 6.727], [0.714, 2.523, 8.038], [4.682, 3.587, 5.413], [3.867, 2.398, 7.756], [1.372, 8.613, 15.456], [3.085, 3.484, 11.786], [0.279, 1.008, 5.93], [8.932, 2.303, 9.332], [8.449, 8.601, 9.53], [3.622, 2.554, 6.136], [1.292, 7.817, 10.104], [4.8, 1.46, 12.014], [6.07, 8.279, 11.161], [6.201, 0.14, 6.462], [4.479, 6.776, 9.129], [0.194, 8.296, 11.202], [0.584, 1.222, 10.425], [4.22, 1.172, 8.782], [3.185, 1.346, 10.01], [7.399, 4.626, 5.525], [4.439, 8.884, 5.588], [8.222, 4.952, 7.972], [5.248, 6.187, 5.491], [5.676, 1.17, 9.497], [1.017, 6.368, 7.967], [5.783, 4.693, 5.909], [9.318, 7.638, 8.595], [2.31, 6.932, 12.77], [10.153, 5.276, 11.599], [2.217, 1.084, 12.438], [3.305, 1.98, 11.519], [10.0, 1.236, 12.733], [8.778, 4.847, 6.426], [6.187, 9.89, 11.408], [7.301, 9.563, 6.965], [8.658, 9.953, 6.186], [8.968, 4.235, 11.11], [5.946, 7.598, 12.626], [10.303, 7.266, 7.351], [7.38, 1.87, 11.384], [10.142, 0.188, 8.281], [4.367, 7.405, 7.656], [8.065, 3.055, 10.474], [7.586, 9.566, 8.568], [0.325, 8.695, 6.697], [10.347, 1.604, 9.049], [0.586, 2.57, 6.422], [9.964, 6.947, 11.788], [6.732, 8.081, 6.562], [9.511, 9.238, 10.558], [4.705, 7.965, 10.294], [7.931, 9.029, 21.295], [4.431, 6.306, 21.494], [0.932, 7.781, 22.88], [3.024, 7.899, 18.532], [2.673, 1.385, 23.304], [9.678, -0.056, 21.774], [4.424, 3.777, 21.298], [9.678, 5.193, 21.781], [9.645, 0.388, 19.728], [4.433, 7.78, 22.885], [3.942, 2.753, 18.903], [7.721, 5.53, 13.253], [6.179, -0.058, 21.781], [1.64, 0.329, 16.843], [6.177, 1.382, 23.309], [8.643, 4.029, 17.887], [9.681, 9.076, 23.247], [0.929, 6.306, 21.492], [4.496, 5.444, 17.723], [9.435, 5.862, 17.308], [0.928, 1.057, 21.488], [0.674, 8.974, 18.274], [7.925, 2.529, 22.885], [1.149, 7.232, 19.216], [2.658, 0.295, 19.623], [2.722, 5.057, 14.66], [7.75, 7.533, 19.5], [6.658, 2.258, 18.182], [0.926, 2.528, 22.881], [6.184, 9.076, 23.257], [2.638, 5.564, 19.686], [-0.649, 4.746, 15.713], [2.681, 6.636, 23.304], [6.164, 5.452, 19.727], [5.02, 5.295, 13.466], [6.664, 4.302, 18.04], [7.94, 0.575, 18.493], [2.898, 9.097, 16.736], [9.678, 1.382, 23.305], [2.679, 5.193, 21.779], [7.93, 6.307, 21.493], [4.525, 0.887, 19.075], [2.719, 4.026, 18.166], [7.928, 1.059, 21.492], [-0.236, 9.4, 16.412], [7.51, 6.379, 17.755], [2.683, 9.079, 23.256], [9.682, 6.634, 23.308], [1.111, 2.775, 18.105], [0.853, 0.783, 18.727], [4.436, 9.027, 21.299], [4.429, 1.055, 21.495], [5.854, 8.002, 18.929], [7.932, 7.78, 22.882], [6.178, 5.192, 21.782], [7.123, 0.237, 16.609], [3.531, -0.24, 14.93], [2.678, -0.057, 21.778], [6.169, 3.825, 23.259], [0.935, 9.028, 21.294], [9.664, 0.93, 17.339], [4.425, 2.53, 22.884], [6.272, 0.138, 19.703], [9.452, 10.286, 14.785], [4.453, 6.692, 19.316], [7.92, 3.779, 21.301], [6.183, 6.632, 23.31], [0.926, 3.777, 21.298], [4.464, 5.323, 15.605], [9.671, 3.824, 23.255], [2.674, 3.828, 23.256], [6.13, 4.003, 16.098], [3.175, 5.119, 12.734], [0.236, 2.148, 15.048], [-0.494, 2.912, 16.799], [6.856, 2.103, 16.015], [6.202, 6.713, 15.123], [3.42, 3.521, 16.397], [8.847, 4.202, 14.084], [0.038, 4.732, 13.037], [6.411, 8.565, 16.626], [3.428, 8.667, 13.386], [9.642, 6.634, 19.407], [0.868, 6.36, 14.674], [3.929, 7.63, 15.723], [4.437, -0.271, 17.469], [0.887, 9.473, 12.126], [8.252, 2.288, 14.569], [9.433, 7.58, 16.164], [2.498, 1.772, 15.24]]}, "run_times": ["melt and quench of 2 cells with the learned potential PET-MAD, 64 runs (162 atoms): 2,331 to 4,431 s each on 4 vCPUs (AMD EPYC, Intel Xeon).", "r²SCAN relaxation, 128 runs (162 atoms): 132 to 919 s each on 16 vCPUs (AMD EPYC, Intel Xeon).", "HSE06 single point, 4 runs (162 atoms): 407 to 680 s each on 16 vCPUs (AMD EPYC, Intel Xeon)."]}